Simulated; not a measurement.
{"formula": "La2W2O9", "space_group": "P-1", "property": "vacancy", "of": {"defect": "O vacancy", "site": ["O", "2i", 0.3564, 0.1973, 0.0544], "charge": 0}, "method": {"name": "r²SCAN supercell, relaxed in a fixed cell", "program": "dft", "known_error": "In 25 pure metals the vacancy's energy was 0.3 eV from the measured one on average and up to 1.1 eV off, and O's in twelve oxides 0.8 eV and up to 1.9; no alloy or metallic compound was checked, and of magnetic compounds only two oxides, whose O vacancies were 0.3 and 0.9 eV too high."}, "notes": ["It is in a supercell of 104 atoms that repeats every 10.8 Å.", "In the compound the chemical potential of O is at most its element's, and wherever it is lower, the vacancy costs less by as much.", "Only the neutral defect was calculated, though in a crystal with a gap a charged one may cost less.", "An element's sites are numbered in the order in which the structure lists them.", "The values leave out spin–orbit coupling.", "The remaining notes are on the crystal's structure and ground state.", "In a wide-gap oxide of Ti, V, Nb, Ta, Mo or W, the gap in r²SCAN is typically 0 to 15% below the measured edge of absorption, by our tests."], "structure": {"cell": {"a": 7.048, "b": 7.292, "c": 7.304, "alpha": 70.42, "beta": 83.41, "gamma": 84.98}, "sites": [["La", "2i", 0.124, 0.4123, 0.2708], ["La", "2i", 0.3427, 0.8486, 0.742], ["W", "2i", 0.2219, 0.9385, 0.2711], ["W", "2i", 0.3435, 0.3543, 0.7971], ["O", "2i", 0.0091, 0.0955, 0.2288], ["O", "2i", 0.1581, 0.7459, 0.4909], ["O", "2i", 0.1545, 0.354, 0.65], ["O", "2i", 0.1818, 0.5282, 0.9038], ["O", "2i", 0.2275, 0.8181, 0.0887], ["O", "2i", 0.3127, 0.0899, 0.4166], ["O", "2i", 0.3564, 0.1973, 0.0544], ["O", "2i", 0.4786, 0.4649, 0.292], ["O", "2i", 0.4873, 0.1542, 0.7233]], "relaxed_in": "r²SCAN", "starting_structure": "a measured one from the Crystallography Open Database"}, "values": {"formation_energy_with_its_atom_put_in_its_element_eV": 4.95, "the_same_with_no_atom_moved_eV": 5.4, "element_as": "O₂ molecules", "change_of_net_moment_muB": 0.0}, "ground_state": {"method": "r²SCAN", "program": "dft", "energy_above_hull_meV_per_atom": 0, "magnetic_order": "none"}, "notes_on_the_results": {"notes": ["Of the sites that DFT relaxed, the cheapest is O7.", "Relaxing moves the nearest atoms: 2 W by under 0.01 Å on average.", "The crystal's gap in r²SCAN is 3.47 eV, and the vacancy leaves 2.0 electrons in it, about 2.3 eV above the valence band.", "A learned potential (PET-OMat) gave DFT its first guesses. It also pushed the atoms around this vacancy to look for other minima, and the lowest that it reached in that way led DFT to a higher form. From the undistorted crystal, DFT reached the same energy. Also relaxed: O3, 0.25 eV higher (its largest move is O's 0.74 Å, its shortest new contact is La–O at 2.50 Å and its highest filled level lies about 2.3 eV above the valence band); O2 from its first guess, 0.38 eV higher (its largest move is W's 0.75 Å, its shortest new contact is O–O at 2.83 Å and its highest filled level lies about 1.8 eV above the valence band); O8 from the undistorted crystal, 0.41 eV higher (its largest move is W's 0.24 Å and its highest filled level lies about 2.0 eV above the valence band); O6, 0.43 eV higher; O1, 0.61 eV higher; O2 from the undistorted crystal, 0.64 eV higher; O4 from its first guess, 0.73 eV higher; O9 from its first guess, 0.75 eV higher; O4 from the undistorted crystal, 0.79 eV higher; O5 from its first guess, 0.85 eV higher; O7 from a pushed guess, 0.88 eV higher; O5 from a pushed guess, 0.88 eV higher; and 1 more."]}, "run_times": {"this_property": ["The learned potential PET-OMat, relaxations of a supercell with a vacancy (103 atoms, 9 defect positions): 8.6 min on 16 vCPUs (AMD EPYC).", "r²SCAN relaxation in a fixed cell, 26 runs (8 k-points): from 43 s (104 atoms, 6 steps) to 6.7 min (103 atoms, spin-polarised, 12 steps) on 16 vCPUs (AMD EPYC), summing to 75 min.", "r²SCAN single point, 62 runs: from 12 s (26 atoms, 48 k-points) to 2.4 min (103 atoms, 8 k-points, spin-polarised) on 16 vCPUs, summing to 96 min.", "r²SCAN single point (26 atoms, 32 k-points): 17 s on 4 vCPUs (AMD EPYC).", "Together these used 48 vCPU-hours.", "Its runs, timed or not, include those on the perfect crystal, but not any shared ones behind its element's energy."]}}